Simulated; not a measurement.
{"formula": "TaIBr3", "space_group": "Immm", "property": "spin–orbit splittings at the band edges", "method": {"name": "r²SCAN with spin–orbit coupling", "program": "dft", "known_error": "In our tests on 11 semiconductors with no atom heavier than tellurium, r²SCAN's split-off energies were typically 5% under the measured ones (in Carrier and Wei, arXiv:cond-mat/0403409), while its gaps are usually too narrow, and its spin splittings have had only one test against measurement (Sakano et al., arXiv:1205.3005)."}, "notes": ["The bands, and so the gap, were made self-consistent with spin–orbit coupling, with no atom moved.", "The crystal has an inversion, which with time reversal keeps every level twofold, so no band's spins are split.", "Coordinates of k are in the reciprocal axes of the conventional cell.", "The remaining notes are on the crystal's structure and ground state.", "The gap of a halide in r²SCAN+rVV10 is typically 25 to 35% too narrow, by our tests."], "values": {"r²SCAN_gap_without_the_coupling_eV": 1.23, "r²SCAN_gap_with_the_coupling_eV": 1.17, "valence_top_at": "Γ", "conduction_bottom_at": "near k = (0, 0.17, 0)", "valence_spin_splitting_meV": 0, "valence_spin_splitting_coefficient_α_eV_Å": 0, "conduction_spin_splitting_meV": 0, "conduction_spin_splitting_coefficient_α_eV_Å": 0}, "structure": {"cell": {"a": 7.353, "b": 8.528, "c": 9.863}, "sites": [["Ta", "4e", 0.293, 0, 0], ["I", "4i", 0, 0, 0.1967], ["Br", "4j", 0.5, 0, 0.2099], ["Br", "8n", 0.2586, 0.2872, 0]], "relaxed_in": "r²SCAN+rVV10", "starting_structure": "a calculated one, made by putting other elements into a structure from the Materials Project or the Crystallography Open Database and relaxing it with the learned potential PET-OMat"}, "ground_state": {"method": "r²SCAN+rVV10", "program": "dft", "energy_above_hull_meV_per_atom": 7, "magnetic_order": "none"}, "notes_on_the_results": {"notes": ["Without the coupling, neither edge is a threefold level that lies clear of the other bands, so no split-off energy is given."]}, "run_times": {"this_property": ["r²SCAN single point, 2 runs (10 atoms): 8 s (3×3×3 k-mesh) and 27 s (5×5×5 k-mesh) on 4 vCPUs (Intel Xeon).", "r²SCAN single point with band energies, 4 runs (10 atoms, 3×3×3 k-mesh): from 9 s (bands at 11 k-points) to 26 s (bands at 25 k-points) on 4 vCPUs (Intel Xeon), summing to 62 s.", "r²SCAN+SOC single point with band energies (10 atoms, 3×3×3 k-mesh, with a search for the band edges over many further k-points): 8 s on 16 vCPUs (AMD EPYC).", "Together these used 8.6 vCPU-minutes."]}}